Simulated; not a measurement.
{"formula": "YRuIr", "space_group": "Imma", "property": "magnetic ground state among collinear orders", "method": {"name": "r²SCAN", "program": "dft", "known_error": "On metals with no moment on V to Ni or in an f shell in our tests, it told rightly whether a magnet has a net moment or is an antiferromagnet in 4 of 7, gave moments to 7 of 18 that have no magnetic order, and made weak magnets' moments several times too large. Its competing phases and elements may have used any of our builds. Put on one zero, their energies agreed within 0.13 meV per atom in nine of ten, but about one magnetic run in fifty ended in another state."}, "notes": ["The moments are spins alone, and a site's is that within a sphere whose radius is about 0.4 of its atom's shortest bond.", "The values leave out spin–orbit coupling."], "caution": "Some of these results are doubtful; see the notes after them.", "structure": {"cell": {"a": 5.164, "b": 5.404, "c": 7.631}, "sites": [["Y", "4e", 0, 0.25, 0.6224], ["Ru", "4c", 0.25, 0.25, 0.25], ["Ir", "4a", 0, 0, 0]], "relaxed_in": "r²SCAN", "starting_structure": "a calculated one from the Alexandria database"}, "values": {"magnetic_order": "ferromagnetic", "kind_of_order_is_decided_in_this_method": false, "net_moment_μB_per_formula_unit": 0.31, "magnetisation_T": 0.069, "site_moments_μB": {"Y": -0.03, "Ru": 0.26, "Ir": 0.11}, "spin_polarisation_at_fermi_level_percent": -6, "list_of_orders": [{"order": "parallel spins", "energy_meV_per_magnetic_atom": 0}, {"order": "spins opposed in half of the Ru–Ru pairs at 4.68 Å", "energy_meV_per_magnetic_atom": 0.4}, {"order": "no moments", "energy_meV_per_magnetic_atom": 5.1}]}, "ground_state": {"method": "r²SCAN", "program": "dft", "energy_above_hull_meV_per_atom": 4}, "notes_on_the_results": {"notes": ["By their coarse meshes of k-points, the list's energies can be several meV off.", "The polarisation is averaged over about 0.1 eV, and is negative since it favours the minority spin.", "The magnetic order is undecided, since the lowest states are too close to rank with confidence. One of them has opposed spins and no net moment, and the values are for another. DFT often gives a metal weak moments that the real one lacks, so this one's may not be real.", "This is the lowest state found from eight collinear starts. The list's distances and energies, per Ru, are from rougher runs with fewer k-points, on the structure relaxed from parallel spins. With the two compared states relaxed and with the full k-points, the best other state lies 2.0 meV per Ru higher.", "Its states at the Fermi level have no value with spin–orbit coupling, since the ground state and the further runs with it and without it don't all have the same net moment, which may or may not be the coupling's doing."]}}